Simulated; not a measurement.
{"material": "amorphous Al₀.₈Y₀.₂O₁.₅ on GaN", "family": "amorphous insulators on GaN and silicon carbide", "design": {"channel": "GaN", "host": "Al", "guest": "Y", "share": 0.2, "nitrogen": 0}, "what": "one periodic stack of amorphous Al₀.₈Y₀.₂O₁.₅ and GaN(0001), with two interfaces", "formula": "Al40Ga120Y10H18N120O84", "method": "Quenched from the melt with the learned potential PET-MAD, and partly relaxed in r²SCAN with the channel's inner planes held. The barriers use this stack's line-up, HSE06 edges for the channel, and dielectric-dependent PBE0 edges for the vibrating glass. The channel is two mirrored halves, whose backs are capped with hydrogen and face each other across a gap.", "check_against_measurements": {"summary": "Barriers for holes were compared with 18 photoemission values from three groups, mostly of simple oxides on GaN. A change of insulator within one group's values was 0.63 eV off, against 1.03 eV for predicting no change, but among the metal oxides alone it was hardly better than predicting no change. Barriers for electrons failed the same check (1.6 eV off, no better than no change), and oxynitrides, the interface's own dipole and the other properties are unchecked.", "properties": {"barrier for holes": {"bar": "missed, with an error in a change of 0.63 eV, where 0.5 was allowed and predicting no change gives 1.03", "least_change_taken_as_resolved": "0.65 eV"}}, "failed": {"barrier for electrons": "an error in a change of 1.63 eV, against a bar of 0.50 and 1.60 for predicting no change"}}, "known_limit": "Against 12 measured cases on GaN and SiC, ten of this method's conduction edges were within about 0.8 eV, as often high as low. MgO's was about 3 eV too low, and that of an oxide of Al and Ti 1.5 eV too high. So a change in the barrier for electrons between insulators was no better than predicting none.", "caveats": ["By our own rule, a cell is partly crystallised if its cations' strongest Bragg peak is over half a perfect crystal's. Glassy ones have 0.15 to 0.4 of it, and some lie between.", "The hybrid's gaps of these glasses can miss those of real films by about 2 eV either way. Silica's is 9.9 eV against a measured 8.9 (Afanas'ev and Stesmans, 2000), and MgO's barriers on GaN are 2.3 eV for holes and 0.1 for electrons, against a measured 1.2 and 2.8 (Supardan and colleagues, 2019)."], "against_photoemission": "This very pair wasn't compared. In the check's Al₂O₃ on GaN, the insulator's conduction edge over the channel's valence edge is 0.13 eV above the median of 3 series of measurements (whose values span 0.8 eV), and the barrier for holes is within 0.1 eV of the median of 2 series of measurements (whose values span 0.8 eV). This design may miss by another amount.", "quench_ps": 13.8, "partly_crystallised": false, "strongest_bragg_peak_of_the_cations": 0.23, "barriers_ev": {"electrons": 2.552, "holes": 1.187}, "r2scan_gap_at_one_k_point_ev": 1.703, "largest_force_left_ev_angstrom": 0.104, "structure_from_learned_potential": {"lattice_angstrom": [[9.567, 5.524, 0.0], [-9.567, 5.524, 0.0], [0.0, 0.0, 46.425]], "sites_fractional": [["Ga", 0.9976, 0.5077, 0.6062], ["Ga", 0.1652, 0.8353, 0.6017], ["Ga", 0.0034, 0.0117, 0.6045], ["Ga", 0.1667, 0.3397, 0.6054], ["Ga", 0.3305, 0.6625, 0.609], ["Ga", 0.328, 0.1696, 0.6028], ["Ga", 0.5036, 0.5086, 0.6045], ["Ga", 0.6694, 0.8388, 0.6033], ["Ga", 0.4931, 0.9999, 0.6023], ["Ga", 0.6629, 0.3355, 0.6051], ["Ga", 0.8333, 0.671, 0.6019], ["Ga", 0.826, 0.1692, 0.6023], ["N", 0.1684, 0.6679, 0.5912], ["N", 0.3296, 0.0026, 0.589], ["N", 0.1654, 0.1754, 0.5894], ["N", 0.3345, 0.5029, 0.591], ["N", 0.4964, 0.8313, 0.5925], ["N", 0.4974, 0.3383, 0.5914], ["N", 0.6678, 0.6716, 0.5896], ["N", 0.8337, 0.0056, 0.5896], ["N", 0.6601, 0.1676, 0.5892], ["N", 0.831, 0.5019, 0.5905], ["N", 0.9998, 0.8411, 0.5904], ["N", 0.9974, 0.339, 0.5926], ["Ga", 0.1676, 0.666, 0.549], ["Ga", 0.333, 0.0005, 0.5475], ["Ga", 0.1663, 0.168, 0.5481], ["Ga", 0.3335, 0.5005, 0.549], ["Ga", 0.4986, 0.8318, 0.5492], ["Ga", 0.5, 0.3343, 0.5488], ["Ga", 0.6663, 0.6669, 0.5478], ["Ga", 0.8337, 0.0005, 0.548], ["Ga", 0.6658, 0.1669, 0.5478], ["Ga", 0.8333, 0.4994, 0.5485], ["Ga", 0.0001, 0.835, 0.5481], ["Ga", 0.0004, 0.3346, 0.5491], ["N", 0.0, 0.5, 0.5346], ["N", 0.1667, 0.8333, 0.5346], ["N", 0.0, 0.0, 0.5346], ["N", 0.1667, 0.3333, 0.5346], ["N", 0.3333, 0.6667, 0.5346], ["N", 0.3333, 0.1667, 0.5346], ["N", 0.5, 0.5, 0.5346], ["N", 0.6667, 0.8333, 0.5346], ["N", 0.5, 0.0, 0.5346], ["N", 0.6667, 0.3333, 0.5346], ["N", 0.8333, 0.6667, 0.5346], ["N", 0.8333, 0.1667, 0.5346], ["Ga", 0.0, 0.5, 0.4925], ["Ga", 0.1667, 0.8333, 0.4925], ["Ga", 0.0, 0.0, 0.4925], ["Ga", 0.1667, 0.3333, 0.4925], ["Ga", 0.3333, 0.6667, 0.4925], ["Ga", 0.3333, 0.1667, 0.4925], ["Ga", 0.5, 0.5, 0.4925], ["Ga", 0.6667, 0.8333, 0.4925], ["Ga", 0.5, 0.0, 0.4925], ["Ga", 0.6667, 0.3333, 0.4925], ["Ga", 0.8333, 0.6667, 0.4925], ["Ga", 0.8333, 0.1667, 0.4925], ["N", 0.1667, 0.6667, 0.4787], ["N", 0.3333, 1.0, 0.4787], ["N", 0.1667, 0.1667, 0.4787], ["N", 0.3333, 0.5, 0.4787], ["N", 0.5, 0.8333, 0.4787], ["N", 0.5, 0.3333, 0.4787], ["N", 0.6667, 0.6667, 0.4787], ["N", 0.8333, 1.0, 0.4787], ["N", 0.6667, 0.1667, 0.4787], ["N", 0.8333, 0.5, 0.4787], ["N", 0.0, 0.8333, 0.4787], ["N", 1.0, 0.3333, 0.4787], ["Ga", 0.1667, 0.6667, 0.4365], ["Ga", 0.3333, 1.0, 0.4365], ["Ga", 0.1667, 0.1667, 0.4365], ["Ga", 0.3333, 0.5, 0.4365], ["Ga", 0.5, 0.8333, 0.4365], ["Ga", 0.5, 0.3333, 0.4365], ["Ga", 0.6667, 0.6667, 0.4365], ["Ga", 0.8333, 1.0, 0.4365], ["Ga", 0.6667, 0.1667, 0.4365], ["Ga", 0.8333, 0.5, 0.4365], ["Ga", 0.0, 0.8333, 0.4365], ["Ga", 1.0, 0.3333, 0.4365], ["N", 0.0, 0.5, 0.4227], ["N", 0.1667, 0.8333, 0.4227], ["N", 0.0, 0.0, 0.4227], ["N", 0.1667, 0.3333, 0.4227], ["N", 0.3333, 0.6667, 0.4227], ["N", 0.3333, 0.1667, 0.4227], ["N", 0.5, 0.5, 0.4227], ["N", 0.6667, 0.8333, 0.4227], ["N", 0.5, 0.0, 0.4227], ["N", 0.6667, 0.3333, 0.4227], ["N", 0.8333, 0.6667, 0.4227], ["N", 0.8333, 0.1667, 0.4227], ["Ga", 0.0, 0.5, 0.3806], ["Ga", 0.1667, 0.8333, 0.3806], ["Ga", 0.0, 0.0, 0.3806], ["Ga", 0.1667, 0.3333, 0.3806], ["Ga", 0.3333, 0.6667, 0.3806], ["Ga", 0.3333, 0.1667, 0.3806], ["Ga", 0.5, 0.5, 0.3806], ["Ga", 0.6667, 0.8333, 0.3806], ["Ga", 0.5, 0.0, 0.3806], ["Ga", 0.6667, 0.3333, 0.3806], ["Ga", 0.8333, 0.6667, 0.3806], ["Ga", 0.8333, 0.1667, 0.3806], ["N", 0.1667, 0.6667, 0.3668], ["N", 0.3333, 1.0, 0.3668], ["N", 0.1667, 0.1667, 0.3668], ["N", 0.3333, 0.5, 0.3668], ["N", 0.5, 0.8333, 0.3668], ["N", 0.5, 0.3333, 0.3668], ["N", 0.6667, 0.6667, 0.3668], ["N", 0.8333, 1.0, 0.3668], ["N", 0.6667, 0.1667, 0.3668], ["N", 0.8333, 0.5, 0.3668], ["N", 0.0, 0.8333, 0.3668], ["N", 1.0, 0.3333, 0.3668], ["H", 0.3333, 1.0, 0.3448], ["H", 0.1667, 0.1667, 0.3448], ["H", 0.3333, 0.5, 0.3448], ["H", 0.5, 0.8333, 0.3448], ["H", 0.6667, 0.6667, 0.3448], ["H", 0.6667, 0.1667, 0.3448], ["H", 0.8333, 0.5, 0.3448], ["H", 0.0, 0.8333, 0.3448], ["H", 1.0, 0.3333, 0.3448], ["Ga", 0.0054, 0.5013, 0.0037], ["Ga", 0.1706, 0.8329, 0.9985], ["Ga", 0.0041, 0.9958, 0.999], ["Ga", 0.1663, 0.3288, 0.0015], ["Ga", 0.3287, 0.6593, 0.9986], ["Ga", 0.3352, 0.1658, 0.9999], ["Ga", 0.5005, 0.4947, 0.9997], ["Ga", 0.6728, 0.8378, 0.9978], ["Ga", 0.5106, 0.0008, 0.9981], ["Ga", 0.6736, 0.3311, 0.0027], ["Ga", 0.8312, 0.6624, 0.9993], ["Ga", 0.8408, 0.1675, 0.0042], ["N", 0.1721, 0.6709, 0.0145], ["N", 0.3412, 0.0007, 0.0123], ["N", 0.1672, 0.1617, 0.0139], ["N", 0.3364, 0.4982, 0.0135], ["N", 0.5013, 0.8288, 0.0112], ["N", 0.5029, 0.3305, 0.0139], ["N", 0.6654, 0.6666, 0.0122], ["N", 0.8385, 0.9962, 0.0141], ["N", 0.6688, 0.1615, 0.0155], ["N", 0.8365, 0.5029, 0.0148], ["N", 0.0007, 0.8274, 0.013], ["N", 0.006, 0.3337, 0.0167], ["Ga", 0.1682, 0.6684, 0.0562], ["Ga", 0.3348, 0.0001, 0.0551], ["Ga", 0.1663, 0.1656, 0.056], ["Ga", 0.334, 0.5004, 0.0557], ["Ga", 0.5003, 0.8328, 0.0548], ["Ga", 0.4998, 0.3328, 0.056], ["Ga", 0.6665, 0.667, 0.0552], ["Ga", 0.8341, 0.9985, 0.0561], ["Ga", 0.6659, 0.1652, 0.0568], ["Ga", 0.8338, 0.5012, 0.0566], ["Ga", 0.0003, 0.8323, 0.0553], ["Ga", 0.0011, 0.3334, 0.0575], ["N", 0.0, 0.5, 0.0697], ["N", 0.1667, 0.8333, 0.0697], ["N", 0.0, 0.0, 0.0697], ["N", 0.1667, 0.3333, 0.0697], ["N", 0.3333, 0.6667, 0.0697], ["N", 0.3333, 0.1667, 0.0697], ["N", 0.5, 0.5, 0.0697], ["N", 0.6667, 0.8333, 0.0697], ["N", 0.5, 0.0, 0.0697], ["N", 0.6667, 0.3333, 0.0697], ["N", 0.8333, 0.6667, 0.0697], ["N", 0.8333, 0.1667, 0.0697], ["Ga", 0.0, 0.5, 0.1119], ["Ga", 0.1667, 0.8333, 0.1119], ["Ga", 0.0, 0.0, 0.1119], ["Ga", 0.1667, 0.3333, 0.1119], ["Ga", 0.3333, 0.6667, 0.1119], ["Ga", 0.3333, 0.1667, 0.1119], ["Ga", 0.5, 0.5, 0.1119], ["Ga", 0.6667, 0.8333, 0.1119], ["Ga", 0.5, 0.0, 0.1119], ["Ga", 0.6667, 0.3333, 0.1119], ["Ga", 0.8333, 0.6667, 0.1119], ["Ga", 0.8333, 0.1667, 0.1119], ["N", 0.1667, 0.6667, 0.1257], ["N", 0.3333, 1.0, 0.1257], ["N", 0.1667, 0.1667, 0.1257], ["N", 0.3333, 0.5, 0.1257], ["N", 0.5, 0.8333, 0.1257], ["N", 0.5, 0.3333, 0.1257], ["N", 0.6667, 0.6667, 0.1257], ["N", 0.8333, 1.0, 0.1257], ["N", 0.6667, 0.1667, 0.1257], ["N", 0.8333, 0.5, 0.1257], ["N", 0.0, 0.8333, 0.1257], ["N", 1.0, 0.3333, 0.1257], ["Ga", 0.1667, 0.6667, 0.1678], ["Ga", 0.3333, 1.0, 0.1678], ["Ga", 0.1667, 0.1667, 0.1678], ["Ga", 0.3333, 0.5, 0.1678], ["Ga", 0.5, 0.8333, 0.1678], ["Ga", 0.5, 0.3333, 0.1678], ["Ga", 0.6667, 0.6667, 0.1678], ["Ga", 0.8333, 1.0, 0.1678], ["Ga", 0.6667, 0.1667, 0.1678], ["Ga", 0.8333, 0.5, 0.1678], ["Ga", 0.0, 0.8333, 0.1678], ["Ga", 1.0, 0.3333, 0.1678], ["N", 0.0, 0.5, 0.1816], ["N", 0.1667, 0.8333, 0.1816], ["N", 0.0, 0.0, 0.1816], ["N", 0.1667, 0.3333, 0.1816], ["N", 0.3333, 0.6667, 0.1816], ["N", 0.3333, 0.1667, 0.1816], ["N", 0.5, 0.5, 0.1816], ["N", 0.6667, 0.8333, 0.1816], ["N", 0.5, 0.0, 0.1816], ["N", 0.6667, 0.3333, 0.1816], ["N", 0.8333, 0.6667, 0.1816], ["N", 0.8333, 0.1667, 0.1816], ["Ga", 0.0, 0.5, 0.2238], ["Ga", 0.1667, 0.8333, 0.2238], ["Ga", 0.0, 0.0, 0.2238], ["Ga", 0.1667, 0.3333, 0.2238], ["Ga", 0.3333, 0.6667, 0.2238], ["Ga", 0.3333, 0.1667, 0.2238], ["Ga", 0.5, 0.5, 0.2238], ["Ga", 0.6667, 0.8333, 0.2238], ["Ga", 0.5, 0.0, 0.2238], ["Ga", 0.6667, 0.3333, 0.2238], ["Ga", 0.8333, 0.6667, 0.2238], ["Ga", 0.8333, 0.1667, 0.2238], ["N", 0.1667, 0.6667, 0.2376], ["N", 0.3333, 1.0, 0.2376], ["N", 0.1667, 0.1667, 0.2376], ["N", 0.3333, 0.5, 0.2376], ["N", 0.5, 0.8333, 0.2376], ["N", 0.5, 0.3333, 0.2376], ["N", 0.6667, 0.6667, 0.2376], ["N", 0.8333, 1.0, 0.2376], ["N", 0.6667, 0.1667, 0.2376], ["N", 0.8333, 0.5, 0.2376], ["N", 0.0, 0.8333, 0.2376], ["N", 1.0, 0.3333, 0.2376], ["H", 0.3333, 1.0, 0.2595], ["H", 0.1667, 0.1667, 0.2595], ["H", 0.3333, 0.5, 0.2595], ["H", 0.5, 0.8333, 0.2595], ["H", 0.6667, 0.6667, 0.2595], ["H", 0.6667, 0.1667, 0.2595], ["H", 0.8333, 0.5, 0.2595], ["H", 0.0, 0.8333, 0.2595], ["H", 1.0, 0.3333, 0.2595], ["O", 0.4067, 0.7432, 0.8958], ["O", 0.5555, 0.2386, 0.8702], ["O", 0.3455, 0.012, 0.9164], ["O", 0.3515, 0.2804, 0.9075], ["Al", 0.0511, 0.1947, 0.845], ["Al", 0.1951, 0.0047, 0.9402], ["Al", 0.6472, 0.5323, 0.9367], ["O", 0.5675, 0.9605, 0.7785], ["Y", 0.469, 0.2584, 0.7003], ["Al", 0.3043, 0.9903, 0.6559], ["Al", 0.4289, 0.2748, 0.763], ["O", 0.3704, 0.3353, 0.6728], ["Al", 0.0441, 0.3286, 0.7846], ["Al", 0.4368, 0.839, 0.8625], ["Al", 0.919, 0.8801, 0.7676], ["O", 0.2428, 0.2306, 0.8535], ["O", 0.2414, 0.9958, 0.8201], ["Al", 0.1558, 0.4687, 0.9429], ["O", 0.55, 0.5832, 0.8092], ["O", 0.3859, 0.872, 0.7409], ["Al", 0.9684, 0.0042, 0.8956], ["O", 0.7756, 0.1298, 0.6415], ["O", 0.815, 0.0214, 0.6923], ["Al", 0.6991, 0.6948, 0.6582], ["Al", 0.6554, 0.161, 0.855], ["Al", 0.1859, 0.1987, 0.6628], ["Y", 0.5386, 0.1978, 0.9305], ["O", 0.2489, 0.7605, 0.7917], ["O", 0.855, 0.1814, 0.9654], ["O", 0.2915, 0.639, 0.959], ["Y", 0.7637, 0.3303, 0.7861], ["O", 0.9971, 0.3864, 0.9207], ["O", 0.5943, 0.3901, 0.7765], ["Al", 0.6343, 0.151, 0.6554], ["O", 0.1956, 0.8607, 0.9591], ["O", 0.7277, 0.7178, 0.6953], ["Y", 0.3578, 0.8319, 0.9333], ["O", 0.546, 0.0, 0.9568], ["O", 0.0018, 0.5487, 0.6456], ["O", 0.8675, 0.0746, 0.9107], ["Al", 0.3657, 0.4901, 0.6632], ["Al", 0.8458, 0.8354, 0.9441], ["O", 0.4071, 0.3728, 0.7361], ["O", 0.0432, 0.6992, 0.8214], ["Al", 0.7392, 0.0531, 0.8022], ["Al", 0.839, 0.0229, 0.6562], ["O", 0.1447, 0.3512, 0.7532], ["Al", 0.257, 0.3437, 0.8854], ["O", 0.3708, 0.6349, 0.7534], ["O", 0.7361, 0.1948, 0.9214], ["O", 0.3185, 0.1709, 0.9593], ["O", 0.2702, 0.1178, 0.6404], ["O", 0.2888, 0.8621, 0.8596], ["Al", 0.7553, 0.2863, 0.7122], ["O", 0.3698, 0.4913, 0.8642], ["O", 0.0676, 0.2751, 0.879], ["O", 0.8328, 0.7681, 0.8435], ["O", 0.3072, 0.027, 0.6918], ["O", 0.2218, 0.6952, 0.7025], ["Al", 0.7234, 0.8637, 0.7115], ["Al", 0.7394, 0.7003, 0.8794], ["Al", 0.8754, 0.9385, 0.8306], ["O", 0.0113, 0.4788, 0.9655], ["Y", 0.8293, 0.6261, 0.7241], ["O", 0.1155, 0.1817, 0.697], ["O", 0.1037, 0.9489, 0.7586], ["O", 0.7958, 0.5672, 0.8709], ["O", 0.7041, 0.4137, 0.713], ["O", 0.1272, 0.0262, 0.9075], ["O", 0.1852, 0.3496, 0.6457], ["O", 0.0132, 0.6676, 0.752], ["O", 0.9299, 0.3373, 0.7049], ["Al", 0.2222, 0.8319, 0.8247], ["O", 0.2974, 0.2225, 0.7888], ["O", 0.3207, 0.5262, 0.7005], ["Al", 0.3275, 0.3416, 0.9414], ["O", 0.6055, 0.7288, 0.8651], ["O", 0.7893, 0.6639, 0.9582], ["O", 0.159, 0.8347, 0.6423], ["O", 0.6991, 0.1985, 0.7456], ["O", 0.79, 0.6985, 0.7685], ["Al", 0.742, 0.0505, 0.9406], ["Y", 0.3457, 0.3945, 0.8216], ["Al", 0.9981, 0.7009, 0.6575], ["O", 0.8707, 0.1037, 0.8331], ["Al", 0.5308, 0.0463, 0.7484], ["O", 0.6153, 0.1583, 0.692], ["O", 0.651, 0.307, 0.6433], ["O", 0.7194, 0.8514, 0.6425], ["Al", 0.676, 0.5599, 0.7909], ["O", 0.5814, 0.9984, 0.8694], ["O", 0.5532, 0.8176, 0.7099], ["Al", 0.1704, 0.0432, 0.7918], ["O", 0.2921, 0.4674, 0.9171], ["O", 0.7152, 0.8796, 0.8101], ["O", 0.8136, 0.3048, 0.871], ["Y", 0.1856, 0.858, 0.7238], ["O", 0.1852, 0.3391, 0.9619], ["O", 0.8779, 0.1804, 0.7786], ["Al", 0.7162, 0.3915, 0.8815], ["O", 0.3158, 0.6154, 0.6474], ["Al", 0.8595, 0.3343, 0.9484], ["Al", 0.4585, 0.6156, 0.8915], ["Y", 0.2957, 0.0766, 0.8722], ["O", 0.0055, 0.0645, 0.643], ["O", 0.4949, 0.4576, 0.9592], ["O", 0.1261, 0.3224, 0.8163], ["Y", 0.9669, 0.1664, 0.7255], ["O", 0.0105, 0.9609, 0.9592], ["O", 0.6756, 0.1666, 0.8174], ["O", 0.9971, 0.4587, 0.7882], ["O", 0.9881, 0.9782, 0.8002], ["O", 0.7215, 0.8843, 0.9569], ["Al", 0.3801, 0.7211, 0.7173], ["O", 0.6035, 0.6101, 0.9088], ["O", 0.7046, 0.3293, 0.9645], ["Y", 0.1149, 0.5022, 0.6795], ["O", 0.9986, 0.7321, 0.6938], ["O", 0.4326, 0.1354, 0.7463], ["O", 0.6786, 0.4165, 0.9168], ["Al", 0.0655, 0.6383, 0.785], ["O", 0.4346, 0.7612, 0.828], ["O", 0.468, 0.012, 0.6423], ["O", 0.8401, 0.6815, 0.6424], ["O", 0.0023, 0.0178, 0.8589], ["O", 0.7805, 0.5157, 0.8121], ["O", 0.5351, 0.5646, 0.6443], ["Al", 0.4065, 0.7923, 0.7747], ["Al", 0.5779, 0.7357, 0.8278], ["Al", 0.9069, 0.2497, 0.896], ["O", 0.8456, 0.9322, 0.7407], ["Al", 0.3093, 0.4583, 0.7365], ["Al", 0.8795, 0.6408, 0.8373], ["O", 0.8545, 0.8257, 0.9061]]}, "structure_after_r2scan": {"lattice_angstrom": [[9.567, 5.524, 0.0], [-9.567, 5.524, 0.0], [0.0, 0.0, 46.425]], "sites_fractional": [["Ga", 0.9976, 0.5068, 0.6067], ["Ga", 0.165, 0.8344, 0.602], ["Ga", 0.0024, 0.0105, 0.6047], ["Ga", 0.167, 0.338, 0.6056], ["Ga", 0.3291, 0.6603, 0.6096], ["Ga", 0.3278, 0.1683, 0.6031], ["Ga", 0.5027, 0.5077, 0.605], ["Ga", 0.6692, 0.8381, 0.6035], ["Ga", 0.493, 0.9993, 0.6024], ["Ga", 0.6638, 0.3353, 0.6047], ["Ga", 0.833, 0.6704, 0.6022], ["Ga", 0.8258, 0.1681, 0.6025], ["N", 0.1682, 0.6672, 0.5914], ["N", 0.3292, 0.0017, 0.589], ["N", 0.1651, 0.1737, 0.5894], ["N", 0.3342, 0.5022, 0.5911], ["N", 0.4958, 0.8304, 0.5927], ["N", 0.497, 0.3376, 0.5915], ["N", 0.6672, 0.6707, 0.5898], ["N", 0.8333, 0.0048, 0.5896], ["N", 0.6601, 0.1665, 0.589], ["N", 0.8321, 0.5024, 0.5905], ["N", 0.9996, 0.8404, 0.5905], ["N", 0.9975, 0.3383, 0.5928], ["Ga", 0.1677, 0.6659, 0.5493], ["Ga", 0.3329, 0.0005, 0.5476], ["Ga", 0.1663, 0.1679, 0.5482], ["Ga", 0.3336, 0.5005, 0.5493], ["Ga", 0.4984, 0.8315, 0.5495], ["Ga", 0.4997, 0.3343, 0.549], ["Ga", 0.6663, 0.6667, 0.5481], ["Ga", 0.8337, 0.0005, 0.5481], ["Ga", 0.6657, 0.1667, 0.5478], ["Ga", 0.8336, 0.4998, 0.5486], ["Ga", 0.0001, 0.835, 0.5483], ["Ga", 0.0004, 0.3347, 0.5494], ["N", 0.0, 0.5, 0.5346], ["N", 0.1667, 0.8333, 0.5346], ["N", 0.0, 0.0, 0.5346], ["N", 0.1667, 0.3333, 0.5346], ["N", 0.3333, 0.6667, 0.5346], ["N", 0.3333, 0.1667, 0.5346], ["N", 0.5, 0.5, 0.5346], ["N", 0.6667, 0.8333, 0.5346], ["N", 0.5, 0.0, 0.5346], ["N", 0.6667, 0.3333, 0.5346], ["N", 0.8333, 0.6667, 0.5346], ["N", 0.8333, 0.1667, 0.5346], ["Ga", 0.0, 0.5, 0.4925], ["Ga", 0.1667, 0.8333, 0.4925], ["Ga", 0.0, 0.0, 0.4925], ["Ga", 0.1667, 0.3333, 0.4925], ["Ga", 0.3333, 0.6667, 0.4925], ["Ga", 0.3333, 0.1667, 0.4925], ["Ga", 0.5, 0.5, 0.4925], ["Ga", 0.6667, 0.8333, 0.4925], ["Ga", 0.5, 0.0, 0.4925], ["Ga", 0.6667, 0.3333, 0.4925], ["Ga", 0.8333, 0.6667, 0.4925], ["Ga", 0.8333, 0.1667, 0.4925], ["N", 0.1667, 0.6667, 0.4787], ["N", 0.3333, 1.0, 0.4787], ["N", 0.1667, 0.1667, 0.4787], ["N", 0.3333, 0.5, 0.4787], ["N", 0.5, 0.8333, 0.4787], ["N", 0.5, 0.3333, 0.4787], ["N", 0.6667, 0.6667, 0.4787], ["N", 0.8333, 1.0, 0.4787], ["N", 0.6667, 0.1667, 0.4787], ["N", 0.8333, 0.5, 0.4787], ["N", 0.0, 0.8333, 0.4787], ["N", 1.0, 0.3333, 0.4787], ["Ga", 0.1667, 0.6667, 0.4365], ["Ga", 0.3333, 1.0, 0.4365], ["Ga", 0.1667, 0.1667, 0.4365], ["Ga", 0.3333, 0.5, 0.4365], ["Ga", 0.5, 0.8333, 0.4365], ["Ga", 0.5, 0.3333, 0.4365], ["Ga", 0.6667, 0.6667, 0.4365], ["Ga", 0.8333, 1.0, 0.4365], ["Ga", 0.6667, 0.1667, 0.4365], ["Ga", 0.8333, 0.5, 0.4365], ["Ga", 0.0, 0.8333, 0.4365], ["Ga", 1.0, 0.3333, 0.4365], ["N", 0.0, 0.5, 0.4227], ["N", 0.1667, 0.8333, 0.4227], ["N", 0.0, 0.0, 0.4227], ["N", 0.1667, 0.3333, 0.4227], ["N", 0.3333, 0.6667, 0.4227], ["N", 0.3333, 0.1667, 0.4227], ["N", 0.5, 0.5, 0.4227], ["N", 0.6667, 0.8333, 0.4227], ["N", 0.5, 0.0, 0.4227], ["N", 0.6667, 0.3333, 0.4227], ["N", 0.8333, 0.6667, 0.4227], ["N", 0.8333, 0.1667, 0.4227], ["Ga", 0.0, 0.5, 0.3806], ["Ga", 0.1667, 0.8333, 0.3806], ["Ga", 0.0, 0.0, 0.3806], ["Ga", 0.1667, 0.3333, 0.3806], ["Ga", 0.3333, 0.6667, 0.3806], ["Ga", 0.3333, 0.1667, 0.3806], ["Ga", 0.5, 0.5, 0.3806], ["Ga", 0.6667, 0.8333, 0.3806], ["Ga", 0.5, 0.0, 0.3806], ["Ga", 0.6667, 0.3333, 0.3806], ["Ga", 0.8333, 0.6667, 0.3806], ["Ga", 0.8333, 0.1667, 0.3806], ["N", 0.1667, 0.6667, 0.3668], ["N", 0.3333, 1.0, 0.3668], ["N", 0.1667, 0.1667, 0.3668], ["N", 0.3333, 0.5, 0.3668], ["N", 0.5, 0.8333, 0.3668], ["N", 0.5, 0.3333, 0.3668], ["N", 0.6667, 0.6667, 0.3668], ["N", 0.8333, 1.0, 0.3668], ["N", 0.6667, 0.1667, 0.3668], ["N", 0.8333, 0.5, 0.3668], ["N", 0.0, 0.8333, 0.3668], ["N", 1.0, 0.3333, 0.3668], ["H", 0.3333, 1.0, 0.3448], ["H", 0.1667, 0.1667, 0.3448], ["H", 0.3333, 0.5, 0.3448], ["H", 0.5, 0.8333, 0.3448], ["H", 0.6667, 0.6667, 0.3448], ["H", 0.6667, 0.1667, 0.3448], ["H", 0.8333, 0.5, 0.3448], ["H", 0.0, 0.8333, 0.3448], ["H", 1.0, 0.3333, 0.3448], ["Ga", 0.0035, 0.5003, 0.0034], ["Ga", 0.1688, 0.8314, 0.9984], ["Ga", 0.0025, 0.9943, 0.9989], ["Ga", 0.1647, 0.3274, 0.0015], ["Ga", 0.3272, 0.658, 0.9981], ["Ga", 0.3337, 0.1644, 0.9997], ["Ga", 0.499, 0.4936, 0.9996], ["Ga", 0.6713, 0.8368, 0.9978], ["Ga", 0.5087, 0.9992, 0.9977], ["Ga", 0.6717, 0.3293, 0.0024], ["Ga", 0.8296, 0.6613, 0.9991], ["Ga", 0.8396, 0.1665, 0.004], ["N", 0.1707, 0.6695, 0.0144], ["N", 0.3398, 0.9995, 0.0122], ["N", 0.1659, 0.1603, 0.0138], ["N", 0.335, 0.4971, 0.0134], ["N", 0.4999, 0.8276, 0.0112], ["N", 0.5016, 0.3295, 0.0138], ["N", 0.6642, 0.6656, 0.0122], ["N", 0.8374, 0.9954, 0.0141], ["N", 0.6674, 0.1599, 0.0154], ["N", 0.8346, 0.5016, 0.0146], ["N", 0.9991, 0.826, 0.013], ["N", 0.0048, 0.3328, 0.0165], ["Ga", 0.1681, 0.6682, 0.056], ["Ga", 0.3348, 1.0, 0.0549], ["Ga", 0.1661, 0.1654, 0.0559], ["Ga", 0.3338, 0.5004, 0.0556], ["Ga", 0.4999, 0.8326, 0.0546], ["Ga", 0.4997, 0.3327, 0.0559], ["Ga", 0.6662, 0.6669, 0.0551], ["Ga", 0.8341, 0.9985, 0.056], ["Ga", 0.6656, 0.165, 0.0566], ["Ga", 0.8336, 0.5011, 0.0564], ["Ga", 0.0, 0.832, 0.0553], ["Ga", 0.001, 0.3334, 0.0574], ["N", 0.0, 0.5, 0.0697], ["N", 0.1667, 0.8333, 0.0697], ["N", 0.0, 0.0, 0.0697], ["N", 0.1667, 0.3333, 0.0697], ["N", 0.3333, 0.6667, 0.0697], ["N", 0.3333, 0.1667, 0.0697], ["N", 0.5, 0.5, 0.0697], ["N", 0.6667, 0.8333, 0.0697], ["N", 0.5, 0.0, 0.0697], ["N", 0.6667, 0.3333, 0.0697], ["N", 0.8333, 0.6667, 0.0697], ["N", 0.8333, 0.1667, 0.0697], ["Ga", 0.0, 0.5, 0.1119], ["Ga", 0.1667, 0.8333, 0.1119], ["Ga", 0.0, 0.0, 0.1119], ["Ga", 0.1667, 0.3333, 0.1119], ["Ga", 0.3333, 0.6667, 0.1119], ["Ga", 0.3333, 0.1667, 0.1119], ["Ga", 0.5, 0.5, 0.1119], ["Ga", 0.6667, 0.8333, 0.1119], ["Ga", 0.5, 0.0, 0.1119], ["Ga", 0.6667, 0.3333, 0.1119], ["Ga", 0.8333, 0.6667, 0.1119], ["Ga", 0.8333, 0.1667, 0.1119], ["N", 0.1667, 0.6667, 0.1257], ["N", 0.3333, 1.0, 0.1257], ["N", 0.1667, 0.1667, 0.1257], ["N", 0.3333, 0.5, 0.1257], ["N", 0.5, 0.8333, 0.1257], ["N", 0.5, 0.3333, 0.1257], ["N", 0.6667, 0.6667, 0.1257], ["N", 0.8333, 1.0, 0.1257], ["N", 0.6667, 0.1667, 0.1257], ["N", 0.8333, 0.5, 0.1257], ["N", 0.0, 0.8333, 0.1257], ["N", 1.0, 0.3333, 0.1257], ["Ga", 0.1667, 0.6667, 0.1678], ["Ga", 0.3333, 1.0, 0.1678], ["Ga", 0.1667, 0.1667, 0.1678], ["Ga", 0.3333, 0.5, 0.1678], ["Ga", 0.5, 0.8333, 0.1678], ["Ga", 0.5, 0.3333, 0.1678], ["Ga", 0.6667, 0.6667, 0.1678], ["Ga", 0.8333, 1.0, 0.1678], ["Ga", 0.6667, 0.1667, 0.1678], ["Ga", 0.8333, 0.5, 0.1678], ["Ga", 0.0, 0.8333, 0.1678], ["Ga", 1.0, 0.3333, 0.1678], ["N", 0.0, 0.5, 0.1816], ["N", 0.1667, 0.8333, 0.1816], ["N", 0.0, 0.0, 0.1816], ["N", 0.1667, 0.3333, 0.1816], ["N", 0.3333, 0.6667, 0.1816], ["N", 0.3333, 0.1667, 0.1816], ["N", 0.5, 0.5, 0.1816], ["N", 0.6667, 0.8333, 0.1816], ["N", 0.5, 0.0, 0.1816], ["N", 0.6667, 0.3333, 0.1816], ["N", 0.8333, 0.6667, 0.1816], ["N", 0.8333, 0.1667, 0.1816], ["Ga", 0.0, 0.5, 0.2238], ["Ga", 0.1667, 0.8333, 0.2238], ["Ga", 0.0, 0.0, 0.2238], ["Ga", 0.1667, 0.3333, 0.2238], ["Ga", 0.3333, 0.6667, 0.2238], ["Ga", 0.3333, 0.1667, 0.2238], ["Ga", 0.5, 0.5, 0.2238], ["Ga", 0.6667, 0.8333, 0.2238], ["Ga", 0.5, 0.0, 0.2238], ["Ga", 0.6667, 0.3333, 0.2238], ["Ga", 0.8333, 0.6667, 0.2238], ["Ga", 0.8333, 0.1667, 0.2238], ["N", 0.1667, 0.6667, 0.2376], ["N", 0.3333, 1.0, 0.2376], ["N", 0.1667, 0.1667, 0.2376], ["N", 0.3333, 0.5, 0.2376], ["N", 0.5, 0.8333, 0.2376], ["N", 0.5, 0.3333, 0.2376], ["N", 0.6667, 0.6667, 0.2376], ["N", 0.8333, 1.0, 0.2376], ["N", 0.6667, 0.1667, 0.2376], ["N", 0.8333, 0.5, 0.2376], ["N", 0.0, 0.8333, 0.2376], ["N", 1.0, 0.3333, 0.2376], ["H", 0.3333, 1.0, 0.2595], ["H", 0.1667, 0.1667, 0.2595], ["H", 0.3333, 0.5, 0.2595], ["H", 0.5, 0.8333, 0.2595], ["H", 0.6667, 0.6667, 0.2595], ["H", 0.6667, 0.1667, 0.2595], ["H", 0.8333, 0.5, 0.2595], ["H", 0.0, 0.8333, 0.2595], ["H", 1.0, 0.3333, 0.2595], ["O", 0.4006, 0.739, 0.8947], ["O", 0.5517, 0.2302, 0.8716], ["O", 0.3405, 0.0078, 0.916], ["O", 0.3488, 0.2771, 0.9077], ["Al", 0.0475, 0.1918, 0.8452], ["Al", 0.1914, 0.0019, 0.9401], ["Al", 0.6432, 0.5303, 0.9364], ["O", 0.5653, 0.9591, 0.7811], ["Y", 0.4642, 0.2524, 0.702], ["Al", 0.304, 0.9893, 0.6565], ["Al", 0.4252, 0.2693, 0.764], ["O", 0.3703, 0.3333, 0.674], ["Al", 0.0393, 0.3259, 0.7851], ["Al", 0.4355, 0.8312, 0.8604], ["Al", 0.9173, 0.8781, 0.7682], ["O", 0.2402, 0.2287, 0.8536], ["O", 0.2313, 0.9937, 0.8222], ["Al", 0.1518, 0.4648, 0.9427], ["O", 0.5488, 0.5763, 0.8094], ["O", 0.3824, 0.8646, 0.7443], ["Al", 0.9649, 0.0019, 0.8955], ["O", 0.7745, 0.1272, 0.6416], ["O", 0.8089, 0.0176, 0.6927], ["Al", 0.698, 0.6933, 0.6586], ["Al", 0.6533, 0.157, 0.8549], ["Al", 0.1867, 0.1965, 0.6633], ["Y", 0.5328, 0.195, 0.9297], ["O", 0.2412, 0.7587, 0.7933], ["O", 0.8501, 0.178, 0.9652], ["O", 0.2875, 0.6364, 0.9587], ["Y", 0.7621, 0.3279, 0.7853], ["O", 0.9934, 0.3824, 0.9206], ["O", 0.5935, 0.3862, 0.7755], ["Al", 0.6355, 0.1529, 0.6553], ["O", 0.1927, 0.8582, 0.959], ["O", 0.7282, 0.7175, 0.6955], ["Y", 0.3523, 0.8277, 0.9321], ["O", 0.5411, 0.9957, 0.9564], ["O", 0.0029, 0.5487, 0.646], ["O", 0.8625, 0.0704, 0.9107], ["Al", 0.3629, 0.4873, 0.6644], ["Al", 0.8424, 0.8333, 0.9439], ["O", 0.4, 0.3656, 0.7373], ["O", 0.0333, 0.6972, 0.8219], ["Al", 0.7362, 0.0525, 0.8031], ["Al", 0.8378, 0.0206, 0.6568], ["O", 0.1391, 0.3463, 0.7538], ["Al", 0.2533, 0.3393, 0.8854], ["O", 0.3681, 0.628, 0.7565], ["O", 0.7317, 0.1911, 0.9212], ["O", 0.3156, 0.1678, 0.9593], ["O", 0.2709, 0.1169, 0.6407], ["O", 0.2893, 0.8557, 0.8588], ["Al", 0.7508, 0.2811, 0.7126], ["O", 0.3636, 0.4877, 0.8642], ["O", 0.064, 0.2701, 0.8796], ["O", 0.8246, 0.7649, 0.8437], ["O", 0.3052, 0.0224, 0.6924], ["O", 0.2248, 0.6951, 0.705], ["Al", 0.7218, 0.8612, 0.7124], ["Al", 0.7322, 0.6981, 0.8794], ["Al", 0.8732, 0.9376, 0.8309], ["O", 0.007, 0.4745, 0.9654], ["Y", 0.8276, 0.6235, 0.7245], ["O", 0.1113, 0.174, 0.6969], ["O", 0.1023, 0.9445, 0.76], ["O", 0.7858, 0.5628, 0.8709], ["O", 0.7023, 0.4105, 0.7141], ["O", 0.1226, 0.0229, 0.9077], ["O", 0.1881, 0.3461, 0.6455], ["O", 0.0088, 0.6624, 0.7524], ["O", 0.9266, 0.3339, 0.7055], ["Al", 0.2105, 0.8289, 0.8254], ["O", 0.2964, 0.22, 0.7902], ["O", 0.3171, 0.5214, 0.702], ["Al", 0.3246, 0.3396, 0.9412], ["O", 0.5969, 0.725, 0.8646], ["O", 0.7859, 0.6617, 0.9581], ["O", 0.1585, 0.8344, 0.6425], ["O", 0.6918, 0.1889, 0.7455], ["O", 0.7878, 0.6961, 0.769], ["Al", 0.7374, 0.0472, 0.9404], ["Y", 0.3404, 0.3937, 0.8215], ["Al", 0.9977, 0.7001, 0.658], ["O", 0.8659, 0.1009, 0.8343], ["Al", 0.5248, 0.0387, 0.7511], ["O", 0.6124, 0.1588, 0.6915], ["O", 0.6579, 0.3098, 0.6426], ["O", 0.7183, 0.8494, 0.6427], ["Al", 0.673, 0.554, 0.7904], ["O", 0.582, 0.9898, 0.8664], ["O", 0.5513, 0.812, 0.7126], ["Al", 0.167, 0.0414, 0.7927], ["O", 0.2887, 0.4639, 0.9171], ["O", 0.7155, 0.8786, 0.81], ["O", 0.8103, 0.3022, 0.8711], ["Y", 0.1858, 0.8554, 0.7253], ["O", 0.1826, 0.3364, 0.9619], ["O", 0.8735, 0.1787, 0.7794], ["Al", 0.712, 0.3878, 0.8816], ["O", 0.3124, 0.6119, 0.648], ["Al", 0.8549, 0.3306, 0.9481], ["Al", 0.4519, 0.6113, 0.8914], ["Y", 0.29, 0.0723, 0.8717], ["O", 0.0035, 0.0619, 0.643], ["O", 0.4919, 0.4553, 0.9592], ["O", 0.1208, 0.3195, 0.8169], ["Y", 0.9648, 0.1637, 0.7254], ["O", 0.0072, 0.9577, 0.9593], ["O", 0.6742, 0.1699, 0.8175], ["O", 0.9943, 0.4569, 0.789], ["O", 0.9854, 0.9788, 0.8006], ["O", 0.7186, 0.882, 0.9571], ["Al", 0.3799, 0.721, 0.7214], ["O", 0.598, 0.6087, 0.909], ["O", 0.7002, 0.3254, 0.9642], ["Y", 0.1141, 0.5061, 0.6816], ["O", 0.9994, 0.7267, 0.6943], ["O", 0.4253, 0.1267, 0.7479], ["O", 0.6748, 0.4145, 0.9168], ["Al", 0.0601, 0.6356, 0.7858], ["O", 0.4352, 0.7536, 0.824], ["O", 0.4681, 0.0145, 0.6422], ["O", 0.8399, 0.6812, 0.6426], ["O", 0.0008, 0.0148, 0.859], ["O", 0.7746, 0.5096, 0.8124], ["O", 0.533, 0.5629, 0.6448], ["Al", 0.4061, 0.7854, 0.7805], ["Al", 0.5816, 0.7313, 0.8268], ["Al", 0.9028, 0.2459, 0.8958], ["O", 0.8467, 0.9309, 0.741], ["Al", 0.3057, 0.4545, 0.7381], ["Al", 0.8698, 0.6362, 0.8374], ["O", 0.8499, 0.823, 0.9059]]}, "definitions": "The barrier for holes is the channel's valence edge less the insulator's, and that for electrons is the insulator's conduction edge less the channel's. By our own rule, the glass's valence edge passes over one filled level for every 20 anions, which in oxides usually puts it 0.2 to 0.7 eV under the highest, and with nitrogen can put it further. Its conduction edge passes over up to as many empty levels that are spread over fewer than ten atoms.", "run_times": ["r²SCAN and HSE06 on the channel's crystal (4 atoms): 11 s on 16 vCPUs (Intel Xeon).", "melt, quench and vibrations of the glass with PET-MAD, 6 runs (115 atoms): 1,023 to 2,769 s each on 4 vCPUs (AMD EPYC, Intel Xeon).", "r²SCAN relaxation of the glass in the DFT code, 6 runs (115 atoms): 111 to 410 s each on 16 vCPUs (AMD EPYC, Intel Xeon).", "levels of the glass in the DFT code, once with HSE06 and twice with dielectric-dependent PBE0, 6 runs (115 atoms): 162 to 197 s each on 16 vCPUs (AMD EPYC).", "melt and quench of the insulator on the channel with PET-MAD, 10 runs (302 atoms): 783 to 1,766 s each on 16 vCPUs (AMD EPYC, Intel Xeon).", "r²SCAN relaxation of the stack in the DFT code, 10 runs (392 atoms): 323 to 1,390 s each on 16 vCPUs (AMD EPYC, Intel Xeon)."]}